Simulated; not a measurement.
{"formula": "RbTlPtF6", "space_group": "P312", "property": "spin–orbit splittings at the band edges", "method": {"name": "r²SCAN with spin–orbit coupling", "program": "dft", "known_error": "In our tests on 11 semiconductors with no atom heavier than tellurium, r²SCAN's split-off energies were typically 5% under the measured ones (in Carrier and Wei, arXiv:cond-mat/0403409), while its gaps are usually too narrow, and its spin splittings have had only one test against measurement (Sakano et al., arXiv:1205.3005)."}, "notes": ["The bands, and so the gap, were made self-consistent with spin–orbit coupling, with no atom moved.", "Coordinates of k are in the reciprocal axes of the conventional cell.", "The remaining notes are on the crystal's structure and ground state.", "In our tests on compounds of Rh, Ir, Pd, Pt or Au with oxygen or a halogen, the gap in r²SCAN was typically 30 to 50% narrower than HSE06's, which may itself be too wide.", "With spin–orbit coupling a gap in r²SCAN is usually too narrow, so it needn't be nearer the real one than the gap without."], "values": {"r²SCAN_gap_without_the_coupling_eV": 2.82, "r²SCAN_gap_with_the_coupling_eV": 2.65, "valence_top_at": "near k = (0.33, 0.33, 0.08)", "conduction_bottom_at": "near k = (0.44, 0, 0.5)", "valence_spin_splitting_meV": 320, "conduction_spin_splitting_meV": 14, "conduction_spin_splitting_coefficient_α_eV_Å": 0.1}, "structure": {"cell": {"a": 6.442, "c": 5.208}, "sites": [["Rb", "1a", 0, 0, 0], ["Tl", "1d", "1/3", "2/3", 0.5], ["Pt", "1f", "2/3", "1/3", 0.5], ["F", "6l", 0.4154, 0.0865, 0.7125]], "relaxed_in": "r²SCAN", "starting_structure": "a calculated one from the Alexandria database"}, "ground_state": {"method": "r²SCAN", "program": "dft", "energy_above_hull_meV_per_atom": 71, "magnetic_order": "none"}, "notes_on_the_results": {"notes": ["Without the coupling, neither edge is a threefold level that lies clear of the other bands, so no split-off energy is given.", "Spins at the valence edge: the band's two branches lie 321 meV apart, with their spins along [0 0 1]. The edge is a valley away from the k-points at which time reversal makes them meet, so it has no linear coefficient. Of such points the band comes nearest to the edge at A, 115 meV lower, near which its branches part by 2αk, with α of 0.51 eV Å across [0 0 1] and next to nothing along it.", "Spins at the conduction edge: the band's two branches lie 14 meV apart. The edge lies 0.070 Å⁻¹ from L, where time reversal makes them meet, and 3.1 meV lower than the band there. Near L they part by 2αk, with a linear coefficient α of 0.10 eV Å along [2 1 0] and next to nothing across it. The spins keep mostly to one axis, along [2 1 0]. Their component along it makes up 93% of their squared length, with each direction of k weighted by its splitting squared. The points that are equivalent to it, or nearly, have other axes, and over them all the share is 49%. Rashba's pattern makes up 1% of the spins' squared length, with the same weights."]}, "run_times": {"this_property": ["r²SCAN+SOC single point with band energies (9 atoms, 80 k-points, with a search for the band edges over many further k-points): 10 s on 16 vCPUs (AMD EPYC)."]}}